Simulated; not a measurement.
{"formula": "Cs2TlCaCl5", "space_group": "P4/mmm", "property": "electric field gradients and quadrupole couplings", "method": {"name": "r²SCAN+rVV10", "program": "dft", "known_error": "In our tests on 74 crystals, 83 quadrupole couplings of various elements lay typically 10% from the measured ones, and within 25% four times in five, though small ones can be far off."}, "notes": ["The gradients are for atoms at rest. Vzz is the tensor's principal value of largest size. A coupling is the size of eQVzz/h, for the isotope's tabulated quadrupole moment Q (Stone, IAEA, INDC(NDS)-0833, 2021). A site's number counts its element's sites in the structure's order.", "Spin–orbit coupling is left out, which can move the gradients at and beside Tl. In our tests it moved some heavy elements' by next to nothing, and Bi's in Bi₂Se₃ by over half.", "We haven't compared a gradient at Tl with measurement, so the known error doesn't cover it.", "The remaining notes are on the crystal's structure and ground state.", "Without spin–orbit coupling, the gap in r²SCAN+rVV10 of a halide of Tl or Pb is typically about 10% too narrow.", "With spin–orbit coupling a gap in r²SCAN+rVV10 is usually too narrow, so it needn't be nearer the real one than the gap without."], "values": {"sites": {"Cs": {"Vzz_1e21_V_per_m2": -3.89, "asymmetry": 0.0, "isotope": "133Cs", "quadrupole_coupling_size_MHz": 0.323, "highest_NQR_line_MHz": 0.069}, "Tl": {"Vzz_1e21_V_per_m2": -13.7, "asymmetry": 0.0}, "Ca": {"Vzz_1e21_V_per_m2": 1.21, "asymmetry": 0.0, "isotope": "43Ca", "quadrupole_coupling_size_MHz": 1.19, "highest_NQR_line_MHz": 0.255}, "Cl1": {"Vzz_1e21_V_per_m2": -3.51, "asymmetry": 0.0, "Vzz_axis": "along c (towards a neighbouring Cs)", "isotope": "35Cl", "quadrupole_coupling_size_MHz": 6.93, "highest_NQR_line_MHz": 3.47}, "Cl2": {"Vzz_1e21_V_per_m2": 2.26, "asymmetry": 0.03, "Vzz_axis": "at right angles to c (towards a neighbouring Ca)", "isotope": "35Cl", "quadrupole_coupling_size_MHz": 4.47, "highest_NQR_line_MHz": 2.23}, "Cl3": {"Vzz_1e21_V_per_m2": 2.99, "asymmetry": 0.0, "Vzz_axis": "along c (towards a neighbouring Ca)", "isotope": "35Cl", "quadrupole_coupling_size_MHz": 5.91, "highest_NQR_line_MHz": 2.96}}}, "structure": {"cell": {"a": 5.219, "c": 11.706}, "sites": [["Cs", "2g", 0, 0, 0.2851], ["Tl", "1c", 0.5, 0.5, 0], ["Ca", "1d", 0.5, 0.5, 0.5], ["Cl", "1a", 0, 0, 0], ["Cl", "2e", 0, 0.5, 0.5], ["Cl", "2h", 0.5, 0.5, 0.2653]], "relaxed_in": "r²SCAN+rVV10", "starting_structure": "a calculated one from the Alexandria database"}, "ground_state": {"method": "r²SCAN+rVV10", "program": "dft", "energy_above_hull_meV_per_atom": 60, "magnetic_order": "none"}, "notes_on_the_results": {"notes": ["By Löwdin's projections, Cl1's p orbital along the axis of Vzz holds 1.85 electrons, and the two across it 1.84 each on average; Cl2's p orbital along the axis of Vzz holds 1.80 electrons, and the two across it 1.84 each on average; Cl3's p orbital along the axis of Vzz holds 1.80 electrons, and the two across it 1.86 each on average. These counts move charge from anions to cations, so they compare only between sites with like neighbours, and to about 0.03 electron. In our tests an imbalance of under 0.2 electron followed the gradient poorly."]}, "run_times": {"this_property": ["r²SCAN+rVV10 single point with electric field gradients (9 atoms, 128 k-points): 19 s on 4 vCPUs (Intel Xeon).", "r²SCAN+rVV10 single point (9 atoms, 128 k-points): 24 s on 4 vCPUs (Intel Xeon).", "Together these used 2.9 vCPU-minutes."]}}